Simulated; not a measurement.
{"formula": "LiInS2", "space_group": "Pna2_1", "property": "the gap, split-off energies, and Rashba and valley splittings of an insulator", "method": {"name": "a study of the band edges with spin–orbit coupling, starting from the crystal as relaxed in r²SCAN", "program": "dft", "settings": {"functional": "r2SCAN"}, "run_in": "r²SCAN with spin–orbit coupling", "as_run": ["The DFT code calculated the crystal again in r²SCAN with spin–orbit coupling, self-consistently and with no atom moved."], "in_general": "The DFT code finds the band edges self-consistently with spin–orbit coupling, on the ground state's structure. A Rashba or other linear coefficient is half the slope at which the spins' branches part, from where time reversal joins them. In r²SCAN, split-off energies lie typically 5% under the measurements in Carrier and Wei (arXiv:cond-mat/0403409). One giant Rashba splitting matches Sakano's photoemission (arXiv:1205.3005). The gaps are too narrow. The DFT code gives the levels and spins. Our own scripts take their differences and slopes, and take the crystal field out of a split-off energy by Hopfield's model."}, "notes": ["The DFT code calculated the crystal again in r²SCAN with spin–orbit coupling, self-consistently and with no atom moved."], "structure": {"cell": {"a": 6.934, "b": 8.095, "c": 6.527}, "sites": [["Li", "4a", 0.0852, 0.1242, 0], ["In", "4a", 0.0812, 0.6256, 0.0019], ["S", "4a", 0.081, 0.6279, 0.3818], ["S", "4a", 0.083, 0.1231, 0.3751]], "relaxed_in": "r²SCAN", "starting_structure": "a measured one from the Crystallography Open Database"}, "values": {"band_gap_with_spin–orbit_coupling_in_r²SCAN_in_eV": 2.74, "split-off_energy_of_the_valence_edge_in_r²SCAN_in_eV": 0.077, "spin_splitting_at_the_valence_edge_in_r²SCAN_in_meV": 0, "linear_coefficient_of_the_valence_edge's_spin_splitting_in_r²SCAN_in_eV_Å": 0.09, "share_of_Rashba's_pattern_in_the_valence_edge's_spins_in_r²SCAN_in_%": 47, "share_of_the_valence_edge's_spins_on_one_axis_in_r²SCAN_in_%": 100, "overall_share_of_the_valence_edge's_spins_on_one_axis_in_r²SCAN_in_%": 96, "split-off_energy_of_the_conduction_edge_in_r²SCAN_in_eV": null, "spin_splitting_at_the_conduction_edge_in_r²SCAN_in_meV": 0, "linear_coefficient_of_the_conduction_edge's_spin_splitting_in_r²SCAN_in_eV_Å": 0.0, "share_of_Rashba's_pattern_in_the_conduction_edge's_spins_in_r²SCAN_in_%": 0, "share_of_the_conduction_edge's_spins_on_one_axis_in_r²SCAN_in_%": null, "overall_share_of_the_conduction_edge's_spins_on_one_axis_in_r²SCAN_in_%": null, "valley_splitting_of_the_valence_edge_in_r²SCAN_in_meV": 0}, "notes_on_the_results": {"notes": ["Band gap with the coupling: 2.74 eV, direct, at Γ, against 2.76 eV without it.", "Without the coupling, the valence edge at Γ has three levels within 46 meV. With it, the second pair of levels there lies 23 meV lower than the first, and the third 98 meV lower. That fits one threefold level which the crystal field has split, with a split-off energy of 77 meV, though the levels' orbitals weren't examined.", "Without the coupling, the conduction edge isn't a threefold level that lies clear of the other bands, so it gets no split-off energy.", "Spins at the valence edge: the band's two branches lie within 1 meV of each other. Near Γ they part by 2αk, with a linear coefficient α of 0.09 eV Å along [1 0 0] and next to nothing across it. The spins keep mostly to one axis, along [0 1 0]. Their component along it makes up 100% of their squared length, with each direction of k weighted by its splitting squared. By the same measure, Rashba's pattern makes up 47%. But the spin–orbit field that splits the branches keeps less to one axis than the spins do, since they follow it more fully along some axes than along others. The field's share, which is the largest α² over the sum of α² along α's three principal axes, is 96%, and counts as the overall share.", "Spins at the conduction edge: the band's two branches lie within 1 meV of each other. Near Γ they have no splitting that is linear in k, or one with a coefficient under 0.05 eV Å."]}, "run_times": {"this_calculation": ["r²SCAN+SOC single point with band energies (16 atoms, 36 k-points, with a search for the band edges over many further k-points): 73 s on 16 vCPUs (Intel Xeon)."]}}